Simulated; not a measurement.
{"formula": "Zr2Sn3", "space_group": "C2/m", "property": "Bader charges", "method": {"name": "r²SCAN, with Bader's analysis of the density", "program": "our DFT code", "known_error": "In our tests on over 100 crystals, our DFT code's and VASP's mean charges of an element differed by 0.01 e in the median, and by about 0.3 e at most, in perchlorates, where our DFT code's match a calculation with all the electrons."}, "notes": ["Sites are numbered by element in the order of the structure's list, and are given only where an element's atoms differ by 0.05 e or more.", "A Bader charge is not an oxidation state: in a salt it's usually smaller, and in an alloy it also counts how the atoms share the space.", "Our own script averages the atoms' charges, and gives any maximum of the density on a bond between two like atoms of a non-metal or metalloid to those atoms.", "Electrons between the atoms, as in an electride, count as an atom's unless the density has a maximum there.", "The values leave out spin–orbit coupling."], "values": {"mean_charges_e": {"Zr": 1.13, "Sn": -0.75}, "charges_of_unlike_sites_e": {"Sn1": -0.64, "Sn2": -0.81}, "mean_basin_volumes_Å3": {"Zr": 17.4, "Sn": 26.9}}, "structure": {"cell": {"a": 10.481, "b": 4.164, "c": 7.056, "beta": 131.51}, "sites": [["Zr", "4i", 0.4238, 0, 0.6486], ["Sn", "2a", 0, 0, 0], ["Sn", "4i", 0.1859, 0, 0.7564]], "relaxed_in": "r²SCAN", "starting_structure": "a calculated one from the Alexandria database"}, "ground_state": {"method": "r²SCAN", "program": "our DFT code", "energy_above_hull_meV_per_atom": 99, "magnetic_order": "none"}, "notes_on_the_results": {"notes": ["The remaining notes are on the crystal's structure and ground state.", "Another structure of this formula, one built by analogy with a form of Ti₂Sn₃, in space group Cmce, lies 43 meV per atom below the crystal."]}, "run_times": {"this_property": ["Our DFT code, r²SCAN single point with Bader charges (5 atoms, 768 k-points): 39 s on 4 vCPUs (Intel Xeon)."]}}